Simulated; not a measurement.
{"formula": "YCo12B6", "space_group": "R-3m", "property": "orbital make-up of the electronic states", "method": {"name": "r²SCAN, with Löwdin's projections of the states", "program": "our DFT code", "known_error": "In our tests on 61 crystals, our DFT code and VASP agreed within 0.05 eV on a centre and 1 point on a share nine times in ten, but another choice of orbitals often changes a share by 10 to 60% of itself, and typically moves a centre by 0.1 eV, or by 0.3 for an early metal's d and 0.7 for a metal's p."}, "notes": ["Our DFT code projects the states on free atoms' orbitals, made orthogonal by Löwdin's method, and our own script averages over energy, so counts and shares are approximate.", "A shell's centre is the mean energy of the middle 80% of its filled states, over all its element's atoms, and its marks are the means around their 10% and 90% points. Its count includes its share of the bonds, so a formally empty shell has one too.", "Energies are from the Fermi level, and states are counted down to −12 eV, or −17 for Y 4d and B 2p. A shell may have gaps between its marks, so its centre is a mean and needn't be a level. Weight in a distant band can pull a mark far out, and the centre too.", "Densities of states are of both spins, and are converged to about 5%, except beside narrow peaks and in dips. Those at the Fermi level are averaged over about 0.1 eV, so beside a steep edge they take in its tail.", "The rest of the states lies in shells that aren't named, such as most elements' outer s, or in no orbital, as between the atoms. Most metals' empty p shells aren't projected on, so their neighbours' counts and shares take in part of that weight.", "The d shell of Y is wide enough to take in part of the neighbours' states, so its weight in the filled states and at the Fermi level can be too high.", "The remaining notes are on the crystal's structure and ground state.", "r²SCAN puts the magnetic metals Cr, Fe and Co too low in energy beside many of their compounds, so one that has been made can seem unstable, most of all where that element is among its competing phases.", "r²SCAN can give a metal moments that are too large, or that the real one lacks, and can choose the wrong order."], "structure": {"cell": {"a": 9.342, "c": 7.358}, "sites": [["Y", "3a", 0, 0, 0], ["Co", "18g", 0.3674, 0, 0.5], ["Co", "18h", 0.0907, 0.9093, 0.3671], ["B", "18h", 0.1493, 0.8507, 0.6199]], "relaxed_in": "r²SCAN", "starting_structure": "a calculated one from the Materials Project"}, "values": {"filled_shells": {"Y 4d": {"electrons_per_atom": 2.0, "centre_eV": -2.96, "lower_mark_eV": -7.6, "upper_mark_eV": -0.7}, "Co 3d": {"electrons_per_atom": 7.8, "centre_eV": -2.33, "lower_mark_eV": -4.8, "upper_mark_eV": -0.5}, "B 2p": {"electrons_per_atom": 2.7, "centre_eV": -4.43, "lower_mark_eV": -6.8, "upper_mark_eV": -2.0}}, "states_at_the_fermi_level_per_eV_per_atom": 0.58, "mean_states_per_eV_per_atom_in_ranges_from_the_fermi_level": {"−1.5 to 0 eV": 1.2, "−0.3 to 0 eV": 0.8, "0 to 0.3 eV": 0.49, "0 to 1.5 eV": 0.6}, "shares_at_the_fermi_level_percent": {"Co 3d": 81, "B 2p": 9, "Y 4d": 2, "the rest": 8}, "states_at_the_fermi_level_per_eV_per_atom_of_its_element": {"Y 4d": 0.27, "Co 3d": 0.75, "B 2p": 0.16}}, "ground_state": {"method": "r²SCAN", "program": "our DFT code", "energy_above_hull_meV_per_atom": 22, "magnetic_order": "ferromagnetic"}, "notes_on_the_results": {"notes": ["Within 1.5 eV of the Fermi level the density of states, per eV and atom and averaged over about 0.1 eV, is highest (1.43) at −1.35 eV. Within 1.5 eV of the Fermi level it is lowest (0.40) at the upper end of that range."]}, "run_times": {"this_property": ["Our DFT code, r²SCAN single point with density of states (19 atoms, 7×7×7 k-mesh, 12×12×12 k-mesh for the density of states, spin-polarised): 79 s on 16 vCPUs (AMD EPYC)."]}}